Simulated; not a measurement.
{"formula": "Gd3ONTe2", "space_group": "Pnma", "property": "magnetic ground state among collinear orders", "method": {"name": "r²SCAN", "program": "dft", "known_error": "On compounds whose moments are Gd's in our tests, it told rightly whether a magnet has a net moment or is an antiferromagnet in 74 of 88, and gave a net moment to 14 of the 68 antiferromagnets. Its competing phases and elements may have used any of our builds. Put on one zero, their energies agreed within 0.13 meV per atom in nine of ten, but about one magnetic run in fifty ended in another state."}, "notes": ["The moments are spins alone, and a site's is that within a sphere whose radius is about 0.4 of its atom's shortest bond.", "A label such as Gd1 counts that element's sites, in the structure's order.", "The values with spin–orbit coupling rest on a further run, with no atom moved and the spins started along c. All the others leave it out.", "The gap in r²SCAN is typically 20 to 30% too narrow, by our tests."], "caution": "Some of these results are doubtful; see the notes after them.", "values": {"magnetic_order": "antiferromagnetic", "kind_of_order_is_decided_in_this_method": true, "net_moment_μB_per_formula_unit": 0.0, "site_moments_μB": {"Gd1": [6.86, -6.86], "Gd2": [6.84, -6.84], "Gd3": [6.8, -6.8], "N": [0.06, -0.06]}, "with_spin_orbit": {"sizes_of_spin_moments_μB": {"Gd": 6.8}}, "without_it_on_the_same_k_points": {"sizes_of_spin_moments_μB": {"Gd": 6.83}}, "list_of_orders": [{"order": "the ground state's order (spins opposed in all of the Gd1–Gd2 pairs at 3.52 Å, all of the Gd1–Gd1 pairs at 3.64 Å, all of the Gd1–Gd3 pairs at 3.65 Å, all of the Gd2–Gd3 pairs at 4.24 Å, none at 5.97 Å, half of the Gd1–Gd3 pairs at 6.47 Å and all of the Gd2–Gd2 pairs at 6.65 Å)", "energy_meV_per_magnetic_atom": -4.6}, {"order": "spins opposed in all of the Gd1–Gd2 pairs at 3.52 Å, half of the Gd1–Gd1 pairs at 3.64 Å, 3/4 of the Gd1–Gd3 pairs at 3.65 Å, 3/4 of the Gd2–Gd3 pairs at 4.24 Å, 1/4 at 5.97 Å, half of the Gd1–Gd3 pairs at 6.47 Å and half of the Gd2–Gd2 pairs at 6.65 Å", "energy_meV_per_magnetic_atom": -4.3}, {"order": "spins opposed in all of the Gd1–Gd2 pairs at 3.52 Å, all of the Gd1–Gd1 pairs at 3.64 Å, none of the Gd1–Gd3 pairs at 3.65 Å, all of the Gd2–Gd3 pairs at 4.24 Å, none at 5.97 Å, all of the Gd1–Gd3 pairs at 6.47 Å and none of the Gd2–Gd2 pairs at 6.65 Å", "energy_meV_per_magnetic_atom": -4.3}, {"order": "spins opposed in half of the Gd1–Gd2 pairs at 3.52 Å, all of the Gd1–Gd1 pairs at 3.64 Å, none of the Gd1–Gd3 pairs at 3.65 Å, half of the Gd2–Gd3 pairs at 4.24 Å, half at 5.97 Å, all of the Gd1–Gd3 pairs at 6.47 Å and all of the Gd2–Gd2 pairs at 6.65 Å", "energy_meV_per_magnetic_atom": -3.4}, {"order": "parallel spins", "energy_meV_per_magnetic_atom": 0}]}, "structure": {"cell": {"a": 13.458, "b": 4.096, "c": 12.21}, "sites": [["Gd", "4c", 0.0223, 0.25, 0.1208], ["Gd", "4c", 0.189, 0.25, 0.8526], ["Gd", "4c", 0.3949, 0.25, 0.1154], ["O", "4c", 0.0404, 0.25, 0.9333], ["N", "4c", 0.3697, 0.25, 0.2894], ["Te", "4c", 0.2722, 0.25, 0.5726], ["Te", "4c", 0.4337, 0.25, 0.848]], "relaxed_in": "r²SCAN", "starting_structure": "a calculated one from the Materials Project"}, "ground_state": {"method": "r²SCAN", "program": "dft", "energy_above_hull_meV_per_atom": 0}, "notes_on_the_results": {"notes": ["By their coarse meshes of k-points, the list's energies can be several meV off.", "Spins are opposed in all of the Gd1–Gd2 pairs at 3.52 Å and in all of the Gd1–Gd1 pairs at 3.64 Å. The pairs that Te bridges at over 140° are Gd–Te–Gd at 6.47 Å (144 to 160°), half opposed; and Gd–Te–Gd at 6.65 Å (143°), all opposed.", "This is the lowest state found from 60 collinear starts. The list's distances and energies, per Gd, are from rougher runs with fewer k-points, on the structure relaxed from parallel spins. With the full k-points, and relaxed only where that promised a gain, this state lies 4.6 meV per Gd below parallel spins. Relaxing this order promised next to no gain, so its structure is the one to which the parallel start relaxed. The list leaves out further states, from −4.2 up."]}}